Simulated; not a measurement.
{"formula": "Na16Ba6N", "space_group": "Im-3m", "property": "magnetic moments under pressure", "method": {"name": "r²SCAN, from cells of slightly less and more volume with the shape and atoms relaxed, at 0 K", "program": "dft", "known_error": "In our tests of r²SCAN on three strongly magnetic metals, the net moment's fall with pressure was within 12% of the measured one in two of them, but three times too small in YFe₂, and in 29 crystals whose d ln m/d ln V was 1 or more, another meta-GGA found no magnetic order in half, and typically differed by a factor of two in the rest."}, "caution": "The crystal's structure or ground state is in some doubt; see the notes after the results.", "structure": {"cell": {"a": 12.445}, "sites": [["Na", "8c", 0.25, 0.25, 0.25], ["Na", "24h", 0, 0.3472, 0.3472], ["Ba", "12e", 0.2262, 0, 0], ["N", "2a", 0, 0, 0]], "relaxed_in": "r²SCAN", "starting_structure": "a calculated one from the Materials Project"}, "values": {"log_moment_slope_with_log_volume": 1.24, "hydrostatic_bulk_modulus_GPa": 9.3}, "ground_state": {"method": "r²SCAN", "program": "dft", "energy_above_hull_meV_per_atom": 12, "magnetic_order": "ferromagnetic"}, "notes_on_the_results": {"notes": ["With 2% less and more volume (steps of 0.02 in ln V), and the shape and atoms relaxed, in the same magnetic order, the pressure changes by +0.19 and −0.18 GPa, which is a bulk modulus of 9.3 GPa.", "The integral of the spin density's size, which is 0.18 μB per atom, changes by −2.33% when squeezed and by +2.64% when stretched, so d ln m/d ln V is 1.24. The net moment changes by −0.038 and +0.045 μB per formula unit.", "The remaining notes are on the crystal's structure and ground state.", "DFT often gives a metal weak moments that the real one lacks, so this one's may not be real."]}, "run_times": {"this_property": ["r²SCAN relaxation in a fixed cell, 3 runs (23 atoms, 5×5×5 k-mesh, spin-polarised): from 45 s (2 steps) to 90 s (3 steps) on 16 vCPUs (AMD EPYC), summing to 3.4 min."]}}